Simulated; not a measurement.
{"formula": "BaAgAu2Sn", "space_group": "I-4m2", "property": "plasma frequency and Fermi velocity", "method": {"name": "r²SCAN", "program": "The DFT code and BoltzTraP2 26.3.1", "known_error": "In our tests on 28 metals, its plasma frequencies missed the measured ones by 13% in the median and were mostly too high, most of all in the magnets Fe and FeSn, at 1.7 and 2.6 times the measured."}, "notes": ["BoltzTraP2 interpolated the bands from 153 irreducible k-points. The sums over the Fermi surface are at 300 K, without spin–orbit coupling. The plasma frequency is Drude's, unscreened. All electrons are taken to have one mean free path λ, which isn't calculated. Correlations that make electrons heavier are left out."], "structure": {"cell": {"a": 4.561, "c": 12.153}, "sites": [["Ba", "2a", 0, 0, 0], ["Ag", "2c", 0, 0.5, 0.25], ["Au", "4e", 0, 0, 0.3864], ["Sn", "2d", 0, 0.5, 0.75]], "relaxed_in": "r²SCAN", "starting_structure": "a calculated one from the Alexandria database"}, "values": {"plasma_frequency_eV": 4.5, "rms_fermi_velocity_1e5_m_per_s": 6.84, "resistivity_times_mean_free_path_1e-16_ohm_m2": 18.0, "lowest_plasma_frequency_eV": 3.27, "highest_plasma_frequency_eV": 5.0, "resistivity_times_mean_free_path_along_best_axis_1e-16_ohm_m2": 14.8, "resistivity_times_mean_free_path_along_worst_axis_1e-16_ohm_m2": 31.7}, "ground_state": {"method": "r²SCAN", "program": "dft", "energy_above_hull_meV_per_atom": 42, "magnetic_order": "none"}, "notes_on_the_results": {"notes": ["The plasma frequency is 5.00 eV in the ab plane and 3.27 along c, with a root mean square of 4.50. On their own k-mesh, these sums have 0.42 states per eV and atom at the Fermi level.", "The resistivity times λ is 14.8 × 10⁻¹⁶ Ω m² in the ab plane and 31.7 along c, with a harmonic mean of 18.0."]}, "run_times": {"this_property": ["r²SCAN single point with band energies, 3 runs (5 atoms, 400 k-points): from 18 s (bands at 65 k-points) to 42 s (bands at 320 k-points) on 4 vCPUs (AMD EPYC), summing to 86 s.", "BoltzTraP2, band interpolation and Boltzmann transport, 2 runs (5 atoms, 4 bands): 7 s (65 irreducible k-points) and 7 s (153 irreducible k-points) on 4 vCPUs (AMD EPYC).", "Together these used 6.7 vCPU-minutes."]}}